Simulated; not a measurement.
{"film": "CuAl", "face": "η₂-CuAl(001)", "precursor": "[CuCl]3", "co_reactants": ["AlCl3", "H2"], "about": "A calculated cycle of thermal atomic layer deposition (ALD), in growth on one face of the film itself, so it says nothing of nucleation on another material. Its values are calculated, and use a measurement only where they say so. The precursor and the process may never have been tried, and volatility wasn't calculated. * marks an adsorbed species, (g) a gas and (s) a solid. Formulas show which atoms are joined, and no multiple bonds.", "caveat": "In rev-vdW-DF2's tests of this slab with Cl, CO and an adatom, a finer k-mesh than the energies' moved an energy of adsorption by up to 0.02 eV (1.6%), a wider cell (where the site was the same) by 0.01 eV (1.1%), and more held layers by 0.05 eV (3.6%), where the percentages are of those energies' mean size. The film is taken to be this form of the crystal, though it may grow in another, or be amorphous.", "series": ["Thermal ALD on η₂-CuAl(001) with AlCl3 and then H2, in which the metal's precursor changes", "Thermal ALD on η₂-CuAl(001) from [CuCl]3, in which the co-reactant changes", "Thermal ALD from [CuCl]3 and AlCl3 and then H2, in which the film or its face changes"], "conditions": "[CuCl]3 at 10 Pa for 2 s, then AlCl3 at 100 Pa for 10 s, then H2 at 100 Pa for 10 s, each followed by 5 s in vacuum. Single CuCl units are in equilibrium with larger molecules, which are taken to land as such units with no barrier. Single AlCl3 units are in equilibrium with larger molecules, which are taken to land as such units with no barrier.", "method": {"slab": "The slab was cut from the crystal at rev-vdW-DF2's lattice (a = 12.064, b = 4.085, c = 6.914 Å), and is 11.3 Å thick, with its lowest 70% of atoms held and Al and Cu outermost. That cell is monoclinic, with β = 124.9°. In rev-vdW-DF2 it had the lowest surface energy of 43 endings of 6 low-index faces that aren't polar, each in its smallest cell, at chemical potentials midway between those of the film's equilibria with its two neighbouring solids.", "dft": "Plane-wave PAW DFT in our DFT code. Each adsorbed fragment and each step was calculated alone on a slab about 11 to 14 Å wide. Learned potentials proposed poses and paths, and rev-vdW-DF2 gave the structures and the adsorbates' harmonic vibrations. r²SCAN+rVV10, optB88-vdW and RPBE are single points on those. optB88-vdW is close kin to rev-vdW-DF2, so their agreement shows little. RPBE has no dispersion, and can leave a molecule unbound on those structures, which acts as a false barrier to its landing, so its kinetics means little for bulky precursors.", "network": "The steps were listed by rule: the loss of each ligand, the scissions of small fragments, chosen transfers of H and of ligands, and the ways to volatile products. A step outside that list may be faster. A metal complex or silane that any of our cycles doses is taken only in the pose in which it lands, even where a step makes it on the face. Some have a form that is lower by 0.2 to about 2 eV, so such a step can be far too slow. The co-reactant by itself runs on all this cycle's steps, which depend on the precursor's ligands, so its own deposit, and whether growth counts as self-limited, can differ greatly between cycles on one face.", "rates": "Harmonic transition-state theory, on the adsorbates' own modes less a saddle's lowest, with those under 50 cm⁻¹ raised to that, and ideal gases with their full entropy. There's no tunnelling, and equivalent paths count once. Diffusion and a molecule's landing in its adsorbed state are assumed to have no barrier. An atom joins or leaves a solid, with no barrier, as a bare adatom. On a flat face a lone one usually lies well above the solid, so the last ligand may leave more easily at a real step or island. A metal atom can also do so with one of the face's O, as at a kink, and in a further run with one halogen. Either can give etching, which may or may not be real. Where DFT's layers of a compound film's own elements, or of Al or Zn, gather into islands, atoms also pass straight between those and the solids, which can speed etching as well as growth, though a step's values are a lone adatom's. Other atoms first have to leave theirs.", "simulation": "Our own mean-field rate equations, with 15 sites a nm² and nothing fitted to measurements, ran from the clean face for up to 100 cycles. Residues can go on building up for thousands, so even a growth that isn't marked as still changing may later fall, or stop. By-products never return, one with a metal, Si or B but no C or H leaves no faster than its vapour pressure in that functional allows (where it isn't also a reactant, and the calculated solids and 100 Pa of O2 can make it up; RPBE's is often many powers of ten above the others', and can give false etching), and the face keeps its structure. In a cycle, residues stay on top and block the face, and a solid that their chemical potentials favour is only noted. The precursor was also run by itself, on the steps that all its cycles on this face share, and once more with its metal's carbides, nitrides, oxides and phosphides free to grow and one atomic layer of the film within reach. Any carbon of its own can also become graphite, with no barrier, in a third such run, and in no other. In those three its own O, and its N except on a nitride, are crowded as its other fragments are. No other solid has a surface of its own, so the model can miss the growth of an oxide that ends a real window. The cycles ended sooner only where they repeated exactly, or were very slow to integrate. Any others are marked as still changing if their deposit varied by over 5% plus 0.005 atoms a nm² in the last 30, unless they swing. A swing's mean can depend on the time steps. The metal and each calculated compound of the film's two elements can grow, with no barrier to nucleation or to mixing, though a bare metal atom reaches a compound only through its pure solid, and one atomic layer of the earlier film can react in each cycle, or in the whole of a reactant's run by itself. Many windows rest on that depth. Bare foreign adatoms that are under 1e-20 a site name no solid, unless the face also holds islands of them, or bare carbon chains.", "crowding": "A fragment's binding weakens as in DFT's layers of it, or of one with the same two or more atoms other than H, and steeply beyond the densest, which a small cell can make too sharp for a large ligand. Any other, and NH3, is raised by the layer's spreading pressure times its van der Waals footprint, and if it's volatile by at most its binding. Any attraction in DFT's layers is left out, unless single atoms gather into islands. A gas with a calculated vapour pressure counts as volatile above 1e-4 Pa, a sharp switch that can itself start or stop the growth. Only this cycle's own layers lend their curves, so another cycle on this face may crowd the same fragment differently. A molecule that may lie on top of the layer takes almost no room, so one that evaporates slowly can pile up past a layer. A metal complex's saddle is raised as its reactants are, and any other by the mean of its two sides. There are no hydrogen bonds between unlike species, so NH3 and H2O are hindered too much. In 5678 of our rev-vdW-DF2 calculations of a fragment or a saddle in a layer of another, made after this rule was chosen, the mean rise was 0.52 eV, and 0.80 eV by this rule, whose mean error was 0.50 eV (77% of the rises' mean size). 40% of those layers were of O, CO, Cl or F, and 75% on pure metals. A full layer can jam, since a step's products need their whole size in it, which can give a false lack of growth. Growth can be very sensitive to those sizes: making one residue 7% smaller cut one cycle's a hundredfold, and giving fragments that differ only in H their own sizes, in place of one, moved some onsets by over 200 K, in several functionals alike. The model also assumes that H crowds only H, that bare metal atoms crowd only each other, that a co-reactant's own O, N, halogen, Si, B, Al or Zn species crowd only each other (but for O beside a halide or oxide precursor), and that all the rest crowd each other. In DFT's layers those groups do crowd each other. The assumption stands in for a real layer's defects and for reactions on top of it, so the groups' amounts can add up to more than a real face holds. One further run has a single group."}, "checks_against_measurements": ["This model missed our pass mark against published processes (70% of each outcome right, and temperatures within 50 K, better than guessing their median and 75% in order). So did an earlier version, whose cases guided its changes. It ran at its own doses, on flat faces, and is fitted to no case, but wasn't built blind to any. Growth counted, self-limited or not, at any temperature that the paper tried, unless one foreign solid stayed favoured. The figures are rev-vdW-DF2's. Its new cases are too few for a pass. Of 6 processes that grew the metal, it grew it in 3, but all of those are just old cases with one more dose. In 6 that grew an oxide or a nitride, it grew no metal, but nothing else either. For 7 precursors, its temperatures of decomposition were a mean 219 K from the published ones (42% of the absolute temperature; +162 K with its sign), or 120 K (23%; +40 K) if their carbon can become graphite, against 85 K for guessing their median. Many of the published ones are only upper bounds, and one is disputed. On the old cases, which are no test of the changes, it grew the metal in 19 of the 24 that did (RPBE in 4, and rev-vdW-DF2 in 2 if every adsorbate crowds every other), and wrongly in 3 of the 11 that didn't. It was off by 78 K (16%; +58 K) in 18 lowest reported temperatures of growth, against 47 K for guessing, and by 267 K (50%; +255 K) in 8 of decomposition, or 126 K (24%; +37 K) with graphite, against 86 K. Temperatures outside 50 to 650 °C count as those ends, and without graphite 9 of the 15 precursors didn't decompose below 650 °C. Most of the processes that grew the metal burn the ligands of Ru, Rh or Ir, and none confirms the model's growth from a chloride, or of a silicide or an aluminide.", "The model also missed our pass mark on published processes for Co, Cu, Ni, Pt, W and four nitrides, with no silicide or aluminide among them. They were listed beforehand, but the model was then changed after runs on closely related cycles, and a few weren't calculated. In rev-vdW-DF2 it grew the metal in 13 of 15 that did (7 if every adsorbate crowds every other, and 4 in RPBE), though two of those were only a Cu precursor's own decomposition. The count stayed at 13 until more of nitrogen's steps were added, which made it 14, but that came after these results had been seen, so the gain is no test. It grew the metal in just 2 of 12 more that had been set aside as poorer tests. It grew a conducting nitride in 2 of 10 that did, and only from 450 °C. Of 28 that gave an oxide, another nitride or nothing, it wrongly grew the conductor in 11 (4 with that crowding), and nothing in 14. With O₂ or O₃ as the only co-reactant, all 12 processes of Co, Cu, Ni and W really gave oxides, but it gave the metal in 7. It was off by a mean 122 K (23% of the absolute temperature; +89 K with its sign) in 11 lowest reported temperatures of growth, most of all on the nitrides, against 79 K for guessing their median. In 11 temperatures of decomposition, many only bounds and none on Cu or Ni, it was off by 264 K (51%; +264 K), or 135 K (26%; +84 K) with graphite, against 66 K. Those figures count as 650 °C the 2 that didn't grow below that, and the 7 that didn't decompose (1 with graphite).", "Against the tabulated enthalpies of 26 whole reactions of 12 precursors (halides, carbonyls and RuO₄), for each molecule of precursor, the mean absolute error was 1.57 eV (47% of the mean size) in rev-vdW-DF2, 1.59 (47%) in r²SCAN+rVV10, 1.94 (57%) in optB88-vdW and 1.76 (52%) in RPBE. Every one was too far uphill in every method, so the methods' spread doesn't show this error. VASP repeated three of them in all but RPBE, and was a further 0.05 to 0.36 eV uphill (2% to 13% of the error). In rev-vdW-DF2, 93 differences between them of over 0.3 eV (5.1 on average) were 15% off, and 95% had the right sign. So rev-vdW-DF2 missed our pass mark (0.5 eV and 15%). For 3 that burn two precursors' ligands, the mean absolute error was 5.53 eV (8.9% of the mean size) in rev-vdW-DF2, 4.46 (7.1%) in r²SCAN+rVV10, 5.67 (9.1%) in optB88-vdW and 4.88 (7.8%) in RPBE. So rev-vdW-DF2 missed our pass mark (the same).", "Against 15 barriers of small molecules on Ru, Rh, Ir and NiAl, derived from measurements (three are those of functionals that match molecular beams, one of them RPBE), the mean absolute error was 0.41 eV (46% of the mean size) in rev-vdW-DF2, 0.50 (55%) in r²SCAN+rVV10, 0.35 (39%) in optB88-vdW and 0.16 (18%) in RPBE. On average rev-vdW-DF2 put the 7 from the gas 0.56 eV (77%) too low, the 5 splittings on the surface 0.29 eV (31%) too low and the 3 recombinations 0.28 eV (22%) too high. In rev-vdW-DF2, 29 differences between them of over 0.2 eV (0.87 on average) were 58% off, and 86% had the right sign. So rev-vdW-DF2 missed our pass mark (0.2 eV and 25%, with differences under 50% off and 85% right in sign). RPBE met it. Trends between faces are barely tested. No measured case had a halogen, a precursor or a large ligand, or was on Mo or a silicide.", "Against 9 binding energies of H, O and small molecules on Ru, Rh and Ir, derived from measurements, the mean absolute error was 0.33 eV (29% of the mean size) in rev-vdW-DF2, 0.49 (43%) in r²SCAN+rVV10, 0.33 (29%) in optB88-vdW and 0.29 (25%) in RPBE. In rev-vdW-DF2, all of them were too strong. RPBE's error is mostly that of NH₃ and two alkanes, which it binds too weakly or not at all. In rev-vdW-DF2, 7 differences between them of over 0.2 eV (0.61 on average) were 25% off, and 100% had the right sign. So rev-vdW-DF2 missed our pass mark (0.2 eV and 25%, with differences under 50% off and 85% right in sign). Trends between faces are barely tested. No measured case had a halogen, a precursor or a large ligand, or was on Mo or a compound."], "this_network": {"fragments": 18, "steps": {"with a saddle": 20, "with an estimated top": 2, "dropped, since a fragment of theirs falls apart by itself": 1}, "layers": 5}, "how_steps_are_given": "Each functional's list is the reaction energy and the barrier (electronic, in eV), and log10 of the rate constant per second at 200, 300 and 400 °C. All are for the bare face, and count from reactants that lie apart, so crowding changes them. A rate is the constant times each reactant's coverage, and a landing's is for one site at its dose's pressure. The bonds and the prefactor are rev-vdW-DF2's, and the prefactor goes with the electronic barrier at 300 °C. The lists of fastest steps rank only scissions, chosen transfers and desorption, and not additions or most other reverse steps, which may be faster.", "cycle": {"simulation": "rev-vdW-DF2's at 300 °C", "outcome": "self-limited growth, off the film's composition", "its last cycle's balance for each Cu atom, to two figures, without traces but with side reactions, which an endless supply of gas can make huge": "0.32 [CuCl]3(g) + 0.5 H2(g) → Cu(s) + HCl(g)", "route": "One closed route along that cycle's net flows, for one unit of Cu. Others run beside it, so its net reaction needn't be the balance. On balance this route takes up no AlCl3.", "net": {"reaction": "1/3 [CuCl]3(g) + 1/2 H2(g) → Cu(s) + HCl(g)", "electronic energy, and free energy at 200, 300 and 400 °C with each gas at 1 bar, in eV": {"rev-vdW-DF2": [-0.24, -0.3, -0.31, -0.33], "r²SCAN+rVV10": [-0.34, -0.4, -0.42, -0.43], "optB88-vdW": [-0.17, -0.23, -0.25, -0.26], "RPBE": [-0.01, -0.07, -0.08, -0.1]}, "agreement": "The functionals agree on the sign at 300 °C, where they differ by up to 0.34 eV, or 128% of its mean size.", "by_other_methods": {"about": "Enthalpy at 298 K, partly from measurement. The gases and the solid's free atoms are in each method, in Gaussians, with rev-vdW-DF2's vibrations. The atoms condense by their elements' measured enthalpies of sublimation (CRC Handbook, 2000), and a compound forms from its elements in rev-vdW-DF2. It has no spin–orbit coupling, whose lowering of a heavy atom would put deposition further downhill. No rate or simulation uses it. Against the tabulated enthalpies of 12 reductions of gaseous halides and oxides by H₂, the mean absolute error was 0.46 eV (20% of the mean size) in ωB97M-V, 0.55 (23%) in ωB97M(2) and 0.35 (15%) in CCSD(T). So ωB97M-V missed our pass mark (0.5 eV and 15%). On the 26 reactions by which the slabs' methods were checked, the mean absolute error was 0.72 eV (21% of the mean size) in ωB97M-V, 0.85 (25%) in ωB97M(2) and 0.32 (9.4%) in CCSD(T). On the 3 that burn ligands, the mean absolute error was 1.68 eV (2.7% of the mean size) in ωB97M-V, 1.68 (2.7%) in ωB97M(2) and 0.32 (2.1%) in CCSD(T) (on the 1 that gave a value). No scored case had Rh or Ir.", "enthalpy_at_25_°C_eV": {"CCSD(T)": 0.1, "ωB97M-V": -0.05, "ωB97M(2)": 0.11}}}, "doses": [{"dose": "[CuCl]3", "sum": "1/3 [CuCl]3(g) → Cu(s) + Cl*", "steps": [{"step": "[CuCl]3(g) → 3 CuCl*", "times": "1/3", "rev-vdW-DF2": [-5.01, 0.0, 2.9, 3.3, 3.4], "r²SCAN+rVV10": [-5.26, 0.0, 2.6, 3.0, 3.3], "optB88-vdW": [-5.15, 0.0, 2.8, 3.2, 3.4], "RPBE": [-3.66, 0.0, 3.4, 3.5, 3.5]}, {"step": "CuCl* → Cu* + Cl*", "rev-vdW-DF2": [0.21, 0.43, 8.0, 8.8, 9.3], "r²SCAN+rVV10": [0.41, 0.6, 6.1, 7.3, 8.0], "optB88-vdW": [0.14, 0.39, 8.4, 9.1, 9.6], "RPBE": [0.17, 0.48, 7.5, 8.4, 9.0], "bonds_at_the_saddle": "Cu–Cl 3.15 Å", "log10_prefactor": 12.6}, {"step": "Cu* → Cu(s)", "reaction_energy_eV": {"rev-vdW-DF2": -0.56, "r²SCAN+rVV10": -0.84, "optB88-vdW": -0.5, "RPBE": -0.47}}]}, {"dose": "H2", "sum": "1/2 H2(g) + Cl* → HCl(g)", "steps": [{"step": "H2(g) → H2*", "times": "1/2", "rev-vdW-DF2": [-0.05, 0.0, 5.8, 5.7, 5.7], "r²SCAN+rVV10": [-0.05, 0.0, 5.8, 5.7, 5.7], "optB88-vdW": [-0.06, 0.0, 5.8, 5.7, 5.7], "RPBE": [0.01, 0.01, 5.8, 5.7, 5.7]}, {"step": "H2* → 2 H*", "times": "1/2", "rev-vdW-DF2": [-0.36, 0.49, 6.2, 6.9, 7.3], "r²SCAN+rVV10": [-0.34, 0.64, 4.6, 5.6, 6.2], "optB88-vdW": [-0.46, 0.47, 6.5, 7.1, 7.5], "RPBE": [-0.26, 0.63, 4.7, 5.7, 6.3], "bonds_at_the_saddle": "H–H 0.97 Å", "log10_prefactor": 11.2}, {"step": "Cl* + H* → HCl*", "rev-vdW-DF2": [1.66, 1.69, -4.7, -1.6, 0.5], "r²SCAN+rVV10": [1.69, 1.73, -5.1, -2.0, 0.2], "optB88-vdW": [1.81, 1.86, -6.5, -3.1, -0.8], "RPBE": [1.66, 1.71, -4.9, -1.8, 0.4], "bonds_at_the_saddle": "Cl–H 1.47 Å", "log10_prefactor": 13.2}, {"step": "HCl* → HCl(g)", "rev-vdW-DF2": [0.33, 0.33, 11.0, 11.5, 11.9], "r²SCAN+rVV10": [0.34, 0.34, 10.8, 11.4, 11.8], "optB88-vdW": [0.35, 0.35, 10.8, 11.4, 11.8], "RPBE": [-0.02, 0.0, 13.0, 13.1, 13.1], "log10_prefactor": 14.4}]}]}, "competing_reactions": {"fastest_steps_of_each_reactant_and_ligand": {"CuCl*": [{"step": "AlCl2* + CuCl* → AlCl3* + Cu*", "note": "Its top is the highest of several saddles.", "rev-vdW-DF2": [0.07, 0.26, 9.9, 10.4, 10.7], "r²SCAN+rVV10": [0.16, 0.35, 8.9, 9.6, 10.0], "optB88-vdW": [0.02, 0.19, 10.6, 11.0, 11.2], "RPBE": [-0.09, 0.13, 11.3, 11.5, 11.7], "bonds_at_the_saddle": "Cu–Cl 3.52 Å, Al–Cl 2.23 Å", "log10_prefactor": 12.7}, {"step": "CuCl* → Cu* + Cl*", "values": "as above"}, {"step": "AlCl3* + CuCl* → AlCl4* + Cu*", "note": "Its top isn't a converged saddle, but is held where a learned potential's was. In DFT further bonds parted beyond its top.", "rev-vdW-DF2": [0.51, 0.59, 6.3, 7.3, 8.1], "r²SCAN+rVV10": [0.75, 0.75, 4.6, 6.0, 7.1], "optB88-vdW": [0.47, 0.57, 6.5, 7.6, 8.3], "RPBE": [0.76, 0.8, 4.0, 5.5, 6.6], "log10_prefactor": 12.5}, {"step": "CuCl* → CuCl(g)", "rev-vdW-DF2": [3.52, 3.52, -20.8, -14.4, -9.9], "r²SCAN+rVV10": [3.88, 3.88, -24.6, -17.5, -12.6], "optB88-vdW": [3.56, 3.56, -21.2, -14.7, -10.2], "RPBE": [2.84, 2.84, -13.5, -8.4, -4.8], "log10_prefactor": 16.6}], "AlCl3*": [{"step": "AlCl3* → AlCl2* + Cl*", "rev-vdW-DF2": [0.15, 0.56, 7.0, 8.0, 8.7], "r²SCAN+rVV10": [0.25, 0.76, 4.9, 6.3, 7.2], "optB88-vdW": [0.13, 0.55, 7.1, 8.1, 8.8], "RPBE": [0.26, 0.75, 5.0, 6.4, 7.3], "bonds_at_the_saddle": "Al–Cl 2.87 Å", "log10_prefactor": 12.9}, {"step": "AlCl3* + CuCl* → AlCl4* + Cu*", "values": "as above"}, {"step": "AlCl3* → AlCl3(g)", "rev-vdW-DF2": [2.21, 2.21, -6.3, -2.4, 0.3], "r²SCAN+rVV10": [2.38, 2.38, -8.1, -3.8, -0.9], "optB88-vdW": [2.28, 2.28, -7.0, -3.0, -0.2], "RPBE": [1.41, 1.41, 2.2, 4.6, 6.3], "log10_prefactor": 17.1}], "H2*": [{"step": "H2* → H2(g)", "rev-vdW-DF2": [0.05, 0.05, 12.0, 12.0, 11.9], "r²SCAN+rVV10": [0.05, 0.05, 12.1, 12.0, 11.9], "optB88-vdW": [0.06, 0.06, 11.9, 11.9, 11.8], "RPBE": [-0.01, 0.0, 12.7, 12.5, 12.4], "log10_prefactor": 12.4}, {"step": "H2* → 2 H*", "values": "as above"}, {"step": "H2* + Cl* → HCl* + H*", "rev-vdW-DF2": [1.3, -7.7, -4.5, -2.2], "r²SCAN+rVV10": [1.35, 1.82, -8.0, -4.7, -2.4], "optB88-vdW": [1.35, 1.88, -8.7, -5.3, -2.9], "RPBE": [1.4, 1.81, -8.0, -4.6, -2.3], "bonds_at_the_saddle": "H–H 3.10 Å, H–Cl 1.30 Å", "log10_prefactor": 11.3}]}, "the_precursor_alone": {"about": "One dose and purge of the precursor on the clean face at 400 °C, in rev-vdW-DF2's simulation.", "gases_given_off_less_taken_up_per_nm2": {"AlCl3(g)": 7.5, "[CuCl]3(g)": -7.1, "[CuCl]4(g)": -2.9, "CuCl(g)": -0.085}, "left_on_each_nm2": {"Cl*": 10, "Cu*": 8.2}, "one_of_its_routes": "[CuCl]3(g) → 3 Cu(s) + 3 Cl*", "steps": [{"step": "[CuCl]3(g) → 3 CuCl*", "values": "as above"}, {"step": "CuCl* → Cu* + Cl*", "times": "3", "values": "as above"}, {"step": "Cu* → Cu(s)", "times": "3", "values": "as above"}]}, "by_thermodynamics": {"about": "Each reactant's most favourable overall reaction by itself or with the film, whatever its rate, among the calculated solids and this network's gases, by rev-vdW-DF2's free energy at 300 °C.", "[CuCl]3": {"reaction": "28/5 CuAl(s) + [CuCl]4(g) → 16/15 Cu9Al4(s) + 2/3 [AlCl3]2(g)", "electronic energy, and free energy at 200, 300 and 400 °C with each gas at 1 bar, in eV": {"rev-vdW-DF2": [-5.83, -5.38, -5.3, -5.21], "r²SCAN+rVV10": [-6.57, -6.12, -6.03, -5.95], "optB88-vdW": [-5.82, -5.38, -5.29, -5.21], "RPBE": [-4.71, -4.26, -4.17, -4.09]}, "agreement": "The functionals agree on the sign at 300 °C, where they differ by up to 1.86 eV, or 36% of its mean size."}, "AlCl3": {"reaction": "AlCl3(g) → 1/2 [AlCl3]2(g)", "electronic energy, and free energy at 200, 300 and 400 °C with each gas at 1 bar, in eV": {"rev-vdW-DF2": [-0.63, -0.22, -0.14, -0.06], "r²SCAN+rVV10": [-0.72, -0.3, -0.23, -0.15], "optB88-vdW": [-0.65, -0.24, -0.16, -0.08], "RPBE": [-0.46, -0.05, 0.03, 0.11]}, "agreement": "The functionals disagree on the sign at 300 °C, where they differ by up to 0.26 eV, or 186% of its mean size."}, "H2": "none"}, "decomposition_in_the_gas": {"method": "Single points in Gaussian bases in our DFT code, on PBE0-D3(BJ) structures, for the single steps that a search with the learned potential OrbMol-v2 found likeliest. Saddles have transition-state theory's rates, and bonds that break without one a ceiling, from rejoining at every collision. The rates are for 10 Pa of the vapour in 100 Pa of N2, and are forward ones alone, so less is lost where the products rejoin. Surfaces, chains and routes of several steps aren't counted, and can be far faster. Against 5 measured rates of silanes' and aluminium alkyls' eliminations at high pressure, the rates were off by a mean factor of 18.1 in ωB97M-V, 19.8 in PBE0-D3(BJ) and 86.0 in r²SCAN-D4. As free-energy barriers, in ωB97M-V, 8 differences between them of over 0.2 eV (0.68 on average) were 29% off, and 100% had the right sign. So ωB97M-V missed our pass mark (tenfold, with differences under 50% off and 85% right in sign). No transition metal's rate was checked, nor the slowing at low pressure. These rates aren't in the simulation.", "[CuCl]3": {"fastest_at_400_°C": "CuCl → Cu + Cl", "doubts": ["These are the rates of the route through single CuCl alone, and neither the vapour's rate nor a ceiling on it: at 300 °C it's mostly oligomers, which may decompose far faster by themselves."], "log10 of the calculated channels' forward rate per second at 200, 300 and 400 °C": {"ωB97M-V": [-45.8, -35.2, -27.9], "PBE0-D3(BJ)": [-34.2, -27.0], "r²SCAN-D4": [-48.6, -37.5, -29.8], "ωB97M(2)": [-47.5, -36.6, -29.0]}, "notes_on_the_results": {"doubts": ["The splitting of Cu2Cl2 or Cu3Cl3 or Cu4Cl4 isn't counted as decomposition. In ωB97M-V, under 0.1% of the formula units in 10 Pa are single CuCl at 100 °C, and under 0.1% at 400 °C. The total lacks their reactions with each other, and the oligomers' own channels."]}}, "AlCl3": {"fastest_at_400_°C": "AlCl3 → AlCl2 + Cl", "log10 of a ceiling on the calculated channels' forward rate per second at 200, 300 and 400 °C": {"ωB97M-V": [-40.4, -30.4, -24.0], "PBE0-D3(BJ)": [-38.6, -28.8, -22.6], "r²SCAN-D4": [-38.8, -29.1, -22.9], "ωB97M(2)": [-39.3, -29.6, -23.4], "CCSD(T)": [-39.3, -29.6, -23.4]}, "notes_on_the_results": {"doubts": ["The splitting of Al2Cl6 isn't counted as decomposition. In ωB97M-V, 0.134% of the formula units in 10 Pa are single AlCl3 at 100 °C, and 99.8% at 400 °C. The total lacks their reactions with each other, and the oligomers' own channels."]}}, "H2": {"fastest_at_400_°C": "H2 → 2 H", "log10 of a ceiling on the calculated channels' forward rate per second at 200, 300 and 400 °C": {"ωB97M-V": [-39.8, -31.6, -25.8], "PBE0-D3(BJ)": [-38.0, -30.1, -24.5], "r²SCAN-D4": [-39.4, -31.3, -25.6], "ωB97M(2)": [-39.8, -31.6, -25.8], "CCSD(T)": [-40.2, -31.9, -26.1]}}}}, "simulated_growth": {"about": "Simulated every 25 °C. Growth is the metal's atoms a nm² in the last cycle, and counts from 0.15. It's unlimited, as in chemical vapour deposition, if it's over 30 or if a dose of the precursor by itself still deposits over a quarter as much after 200 to 1,900 s of it, on the shared steps, which lack any traps or routes that this cycle's add. That deposit may then still be changing, by tenfold or more. What one reactant deposits otherwise is named at about that share, and etching is a net loss of the metal. Such rates assume an endless supply of gas. Self-limited growth needn't be saturated, since the cycle may clear the residues that stop a reactant by itself. A window is where growth is self-limited, the metal's share of the deposit is within 9 at.% of the film's, the precursor doesn't go on depositing with its residues, and no foreign solid is named. One is named only if it's favoured at the end of every dose (in unlimited growth, of the precursor's), among the elements and the incomplete set of compounds, nearly all binary, that were calculated. The face also has to hold over one atom a nm² of each of its foreign elements, even if only in whole ligands, so a solid may be favoured within a window too. Of several, the one that gains most for each of its atoms is named, though another may be more stable. Where the cycles swing, and no solid passes that test in all of them, one that passes it in over half of them is named. All four functionals put every checked deposition from a halide, a carbonyl or RuO4 too far uphill, by about half of its enthalpy's mean size, so a lack of growth, or etching, may be false even where they agree.", "doubt": "For this halide the functionals may err downhill. rev-vdW-DF2's enthalpy of 1/4 [CuCl]4(g) → Cu(s) + 1/2 Cl2(g) at 25 °C is 0.72 eV, 28% under ωB97M-V's 1.00 (which uses the metal's measured sublimation), and optB88-vdW's is near it. So their growth, above all by the precursor alone, may be false or begin too cold. Any metal from the precursor by itself grows at this compound face's rates, though it would soon cover the face, so such growth may be false. In rev-vdW-DF2 CuCl's dose is over 10,000 times its vapour pressure at 50 °C, so it would probably just condense there. The model doesn't let it, so any growth there may be false. Near or below the simulated amounts of Cl*, DFT's layers rebuild the face or react, so their saturation is unsure, and a real face may go on reacting.", "rev-vdW-DF2": {"outcomes": {"50 to 150 °C": "no growth of CuAl", "175 to 550 °C": "self-limited growth, off the film's composition", "575 to 650 °C": "unlimited growth, off the film's composition"}, "°C": [100, 150, 200, 250, 300, 350, 400], "Cu in a cycle": [0, 0.079, 0.93, 2.4, 2.5, 3.2, 6.3], "Al in a cycle": [0, 0, 0, 0, 0, 0, 0], "Cu from the precursor alone": [0, 0, 0, 0, 0, 0, 0.012], "at_150_°C_where_the_cycles_give_no_growth": {"left_on_each_nm2": {"Cl*": 10, "Cu*": 8.1, "AlCl4*": 2.4}, "most_limiting_step": "Cl* + H* → HCl*, in the dose and purge of H2. Its barrier on the bare face is 1.69 eV. Made ten times faster both ways, it raises the growth a few cycles later from 0.079 to 0.62, the most of 3 tried that pile up no residue. Over the last 20 of 200 more cycles the mean growth is 0.62 with that haste, and 0.079 without."}}, "r²SCAN+rVV10": {"outcomes": {"50 to 200 °C": "no growth of CuAl", "225 to 600 °C": "self-limited growth, off the film's composition", "625 to 650 °C": "unlimited growth, off the film's composition"}, "°C": [100, 150, 200, 250, 300, 350, 400], "Cu in a cycle": [0, 0.016, 0.14, 1.3, 2.5, 2.5, 4.1], "Al in a cycle": [0, 0, 0, 0, 0, 0, 0], "Cu from the precursor alone": [0.024, 0, 0, 0, 0, 0, 0], "earlier_cycles_that_did_grow_where_the_last_doesn't,_if_ten_or_more": {"100 °C": 16}, "at_200_°C_where_the_cycles_give_no_growth": {"left_on_each_nm2": {"Cl*": 10, "Cu*": 2.5, "AlCl4*": 2.4}, "most_limiting_step": "Cl* + H* → HCl*, in the dose and purge of H2. Its barrier on the bare face is 1.73 eV. Made ten times faster both ways, it raises the growth a few cycles later from 0.14 to 0.99, the most of 4 tried that pile up no residue. Over the last 20 of 200 more cycles the mean growth is 0.99 with that haste, and 0.14 without."}}, "optB88-vdW": {"outcomes": {"50 to 200 °C": "no growth of CuAl", "225 to 575 °C": "self-limited growth, off the film's composition", "600 to 625 °C": "unlimited growth, off the film's composition", "650 °C": "etching"}, "°C": [100, 150, 200, 250, 300, 350, 400], "Cu in a cycle": [0, 0.0051, 0.076, 0.85, 2.4, 2.4, 2.7], "Al in a cycle": [0, 0, 0, 0, 0, 0, 0], "Cu from the precursor alone": [0, 0, 0, 0, 0, 0, 0], "where_the_layer_swings_from_cycle_to_cycle_so_that_the_last_ones'_mean_is_given": "650 °C", "at_200_°C_where_the_cycles_give_no_growth": {"left_on_each_nm2": {"Cl*": 10, "Cu*": 8.2, "AlCl4*": 2.4}, "most_limiting_step": "Cl* + H* → HCl*, in the dose and purge of H2. Its barrier on the bare face is 1.86 eV. Made ten times faster both ways, it raises the growth a few cycles later from 0.076 to 0.69, the most of 3 tried that pile up no residue. Over the last 20 of 200 more cycles the mean growth is 0.69 with that haste, and 0.076 without."}}, "RPBE": {"outcomes": {"50 to 250 °C": "no growth of CuAl", "275 °C": "self-limited growth, off the film's composition", "300 to 350 °C": "no growth of CuAl", "375 to 450 °C": "self-limited growth, off the film's composition", "475 °C": "no growth of CuAl", "500 to 525 °C": "etching", "550 to 650 °C": "etching; a dose converts or removes nearly all of the main solid within reach, so the amounts may depend on that assumed depth"}, "°C": [100, 150, 200, 250, 300, 350, 400], "Cu in a cycle": [0, 0, 0.015, 0.09, 0.055, 0.1, 0.35], "Al in a cycle": [0, 0, 0, 0, 0, 0, 0], "Cu from the precursor alone": [0, 0, 0, 0, 0, 0, 0], "earlier_cycles_that_did_grow_where_the_last_doesn't,_if_ten_or_more": {"50 °C": 36}, "where_the_layer_swings_from_cycle_to_cycle_so_that_the_last_ones'_mean_is_given": "475 to 500 °C", "at_250_°C_where_the_cycles_give_no_growth": {"left_on_each_nm2": {"Cu*": 8.2, "Cl*": 4.5, "CuCl*": 0.16}, "most_limiting_step": "Cl* + H* → HCl*, in the dose and purge of H2. Its barrier on the bare face is 1.71 eV. Made ten times faster both ways, it raises the growth a few cycles later from 0.09 to 0.68, the most of 3 tried that pile up no residue. Over the last 20 of 200 more cycles the mean growth is 0.68 with that haste, and 0.09 without."}}, "rev-vdW-DF2, if every adsorbate crowds every other": {"50 to 425 °C": "no growth of CuAl", "450 to 575 °C": "self-limited growth, off the film's composition", "600 to 650 °C": "unlimited growth, off the film's composition"}, "rev-vdW-DF2, if a metal atom can join or leave the film with one halogen, as at a kink": {"50 to 150 °C": "no growth of CuAl", "175 to 550 °C": "self-limited growth, off the film's composition", "575 to 650 °C": "unlimited growth, off the film's composition"}}, "one_simulated_cycle": {"about": "Cycle 3 of rev-vdW-DF2's simulation at 300 °C, on each nm². Only the largest amounts are given.", "doses": [{"dose": "[CuCl]3", "gases_given_off_less_taken_up": {"[CuCl]3(g)": -0.8, "[CuCl]4(g)": -0.032}, "left_after_its_purge": {"Cl*": 10, "Cu*": 8.1, "AlCl4*": 2.3}, "change_in_solids": {"Cu(s)": 2.6}}, {"dose": "AlCl3", "gases_given_off_less_taken_up": {"AlCl3(g)": -0.06, "[AlCl3]2(g)": -0.021}, "left_after_its_purge": {"Cl*": 10, "Cu*": 8.1, "AlCl4*": 2.4}, "change_in_solids": {}}, {"dose": "H2", "gases_given_off_less_taken_up": {"HCl(g)": 2.5, "H2(g)": -1.3, "AlCl3(g)": 0.1}, "left_after_its_purge": {"Cu*": 8.1, "Cl*": 7.9, "AlCl4*": 2.3}, "change_in_solids": {}}]}, "simulated_window_up_to_400_°C": {"rev-vdW-DF2": "none", "r²SCAN+rVV10": "none", "optB88-vdW": "none", "RPBE": "none", "agreement": "No functional has one.", "rev-vdW-DF2, if every adsorbate crowds every other": "none", "rev-vdW-DF2, if a metal atom can join or leave the film with one halogen, as at a kink": "none", "self-limited growth, without the window's other conditions": {"rev-vdW-DF2": "175 to 400 °C", "r²SCAN+rVV10": "225 to 400 °C", "optB88-vdW": "225 to 400 °C", "RPBE": "275 and 375 to 400 °C"}}}